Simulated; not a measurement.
{"material": "amorphous La₆₁Zr₃₉ oxide", "nominal_atomic_percent": {"La": 22.63, "O": 62.89, "Zr": 14.47}, "how_its_cells_were_made": "The learned potential PET-MAD-S 1.6 cooled 6 melts of about 97 atoms (starting temperature 3900 to 4500 K) at 87 to 300 K/ps, with its pressure corrected to DFT's, to 45% of their starting temperature, and then to 300 K in a few ps. VASP, in r²SCAN+rVV10 without spin, then relaxed each glass's atoms and volume at 0 K. Springs kept the hot anions from pairing. So fast a quench leaves more disorder than a real glass has, and the composition may really crystallise or unmix.", "cell": "Number 4 of 6. One cell's values scatter about the glass's.", "atoms_in_the_cell": {"La": 22, "O": 61, "Zr": 14}, "structure": {"method": "A learned potential's quench, last relaxed in r²SCAN+rVV10 by our DFT code.", "cubic_cell_side_angstrom": 11.329, "positions_angstrom": {"La": [[1.04, 5.3, 5.33], [0.58, 9.6, 5.66], [3.31, 10.34, 3.82], [8.37, 9.73, 11.14], [9.04, 10.75, 7.69], [10.79, 1.56, 9.72], [8.58, 10.7, 3.39], [11.0, 1.91, 5.26], [3.08, 1.91, 10.7], [0.83, 0.03, 1.66], [5.73, 4.11, 1.42], [3.24, 2.41, 3.7], [10.97, 7.95, 2.06], [6.9, 6.97, 8.33], [3.06, 7.02, 2.59], [2.73, 1.04, 7.16], [5.82, 10.43, 6.09], [0.64, 4.09, 1.29], [10.59, 7.37, 8.57], [6.81, 1.85, 9.47], [6.83, 2.29, 4.93], [3.41, 7.67, 6.75]], "O": [[1.16, 0.4, 4.07], [7.41, 8.73, 4.95], [6.05, 10.66, 3.35], [9.92, 8.79, 6.69], [9.92, 6.9, 0.12], [9.16, 2.34, 8.17], [1.28, 0.25, 10.72], [5.28, 2.15, 0.15], [9.83, 6.3, 3.99], [11.04, 4.74, 7.45], [4.43, 2.44, 8.49], [4.35, 0.81, 5.32], [7.05, 4.42, 3.81], [1.81, 2.83, 5.66], [8.92, 1.98, 3.38], [11.22, 0.3, 6.94], [4.66, 8.74, 1.84], [2.88, 5.13, 7.94], [6.23, 8.3, 10.32], [6.3, 11.18, 8.25], [8.72, 5.5, 9.17], [8.81, 0.29, 9.9], [1.27, 6.42, 9.59], [7.95, 0.23, 5.65], [7.41, 8.54, 1.79], [8.59, 8.73, 8.99], [1.65, 8.79, 3.5], [3.42, 8.26, 9.61], [10.87, 4.06, 10.37], [9.41, 4.22, 1.7], [4.03, 4.46, 2.98], [4.85, 3.59, 5.58], [5.41, 8.75, 7.68], [2.02, 2.36, 1.6], [3.21, 6.12, 4.87], [2.47, 4.32, 10.68], [8.6, 6.27, 6.66], [5.41, 6.06, 6.48], [10.08, 9.04, 4.06], [4.23, 6.26, 0.52], [1.06, 6.05, 2.4], [1.39, 9.08, 0.64], [9.0, 3.51, 5.57], [7.75, 0.44, 1.38], [10.66, 1.76, 0.81], [7.92, 3.16, 11.19], [2.79, 10.03, 6.36], [10.07, 10.17, 1.54], [0.99, 7.35, 6.45], [5.75, 2.11, 2.8], [0.28, 9.41, 8.99], [7.14, 5.83, 0.44], [5.11, 5.57, 9.22], [4.59, 8.59, 4.76], [11.16, 3.82, 3.81], [5.69, 6.58, 2.97], [3.4, 10.98, 9.31], [3.62, 0.29, 1.86], [1.49, 2.43, 8.81], [5.91, 10.87, 11.0], [6.85, 3.78, 7.73]], "Zr": [[5.92, 7.44, 0.7], [3.31, 6.15, 10.01], [5.1, 9.88, 9.4], [4.8, 4.23, 7.61], [6.07, 8.55, 3.38], [9.07, 7.68, 5.29], [8.85, 2.12, 1.34], [8.98, 5.2, 11.13], [8.91, 4.2, 7.51], [1.08, 4.43, 8.96], [5.59, 0.48, 1.51], [5.15, 5.35, 4.59], [9.19, 4.43, 3.73], [1.82, 9.65, 10.13]]}}, "density": {"method": "The volume that VASP's r²SCAN+rVV10 gave after the learned potential's quench.", "known_error": "It was 4% from the measured density (root mean square) in 45 oxide glasses and dense films.", "g_per_cm3": 6.06}, "thermal_conductivity": {"method": "Calculated by the harmonic theory of Allen and Feldman, in r²SCAN+rVV10 without spin, by our plane-wave PAW DFT code. That relaxed the cell's atoms again at its volume, to 0.003 eV/Å, and found its force constants by perturbation theory, at 500 eV and Γ. They were interpolated to 4×4×4 wavevectors, with the long-ranged forces of the Born charges. A mode's diffusivity sums its couplings to the others by the heat flux, and we gave that sum's delta function a Gaussian's standard deviation of 0.92 meV, which is four spacings of the lower half of the modes. The modes have Bose–Einstein statistics, and the structure is frozen at every temperature. Anharmonicity, the long free paths of sound waves, any electrons' heat and a film's interfaces are left out.", "known_error": "It usually reads low, and it failed its check on films. For about 55 bulk oxide glasses at room temperature, it gave a median 0.8 of the measured value, and 0.65 to 1.1 for eight in ten. About a quarter of those were measured as diffusivities, which we multiplied by our own heat capacities. For 19 oxide and nitride films the median was 0.8 too, but that range was 0.5 to 1.6, and it predicted the changes between one laboratory's films no better than assuming none. In–Zn and In–Ga–Zn oxides read 0.45 to 0.75, and no oxide of Hf or Zr could be checked. Other temperatures are nearly unchecked, and the cold values can be much lower still, as Si₃N₄'s was at 100 K.", "at_300_k_w_per_m_k": 0.816, "along_x_y_and_z_at_300_k_w_per_m_k": [0.811, 0.819, 0.819], "by_temperature_w_per_m_k": {"100 K": 0.446, "150 K": 0.602, "200 K": 0.705, "250 K": 0.772, "300 K": 0.816, "400 K": 0.868, "500 K": 0.896, "600 K": 0.912}}, "dielectric_response": {"method": "Perturbation theory in r²SCAN+rVV10 by our DFT code, on a shifted 2×2×2 mesh, with the ions' part from the harmonic modes at Γ. One soft mode can dominate that part in a cell.", "known_error": "These weren't themselves checked against measurements. In 356 oxide cells both constants were a median 2% above those of a method in VASP, whose static constant erred by about 25% against measured oxides. That one was 1.6 to 1.8 times too high for five of nine films with much La or Zr, and only 0.4 to 0.6 of the four highest measured constants, those of Nb₂O₅, SrTa₂O₆, LaLuO₃ and a bismuth borate.", "electronic_dielectric_constant": 4.45, "static_dielectric_constant": 28.3, "mean_born_charges_e": {"La": 4.17, "O": -2.66, "Zr": 5.02}}, "notes_on_the_results": {"remarks": ["3 of the 6 melts showed Bragg peaks at first, and ended amorphous only when cooled again, faster."]}, "run_times": ["r²SCAN+rVV10 relaxation, perturbation theory with a field and Allen–Feldman sums in our DFT code (97 atoms): 592 s on 16 vCPUs (AMD EPYC)."]}